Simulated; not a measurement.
{"formula": "MgTi2Co2", "space_group": "P4/mbm", "property": "relaxed structure and formation energy", "method": {"name": "r²SCAN", "program": "dft", "known_error": "On magnetic metals in our tests, it missed measured formation enthalpies by 0.08 eV per atom and volumes by 2% on average. Its competing phases and elements may have used any of our builds. Put on one zero, their energies agreed within 0.13 meV per atom in nine of ten, but about one magnetic run in fifty ended in another state."}, "notes": ["A learned potential took the relaxation's first steps, and DFT finished it. No distortion of lower symmetry was looked for, except any that an order of spins or orbitals brings, so the crystal may be unstable against one.", "The hull is built from a list of measured and predicted phases of these elements, in the same method. Most of those were relaxed by a learned potential and then loosely by DFT, which in a few left the potential's cell as it was.", "In our tests the cohesive energies of 22 transition metals missed by 0.4 eV per atom on average, and a compound carries its elements' errors in proportion.", "The states at the Fermi level are averaged over about 0.1 eV.", "The formation energy is relative to hcp Mg, ω-Ti (lower in r²SCAN than its usual form) and ferromagnetic fcc Co (lower in r²SCAN than its usual form).", "Our list of phases has no other structure of this formula, so none was compared.", "r²SCAN puts the magnetic metals Cr, Fe and Co too low in energy beside many of their compounds, so one that has been made can seem unstable, most of all where that element is among its competing phases. In our tests, the formation energies of CoSb, Co₂P, Zr₂Co, HfCo₂, FeGe, FeSi and Cr₃Si lay about 0.1 to 0.2 eV per atom above measured ones, but those of Pt's alloys with Cr or Fe (CrPt₃, FePt, FePt₃ and Fe₃Pt) lay about as far below."], "caution": "Some of these results are doubtful; see the notes after them.", "values": {"formation_energy_eV_per_atom": -0.142, "energy_above_hull_meV_per_atom": 184, "cohesive_energy_eV_per_atom": 4.25, "band_gap_eV": 0.0, "states_at_fermi_level_per_eV_per_atom": 0.6, "unenhanced_sommerfeld_coefficient_mJ_per_K2_per_mol_of_atoms": 1.42, "density_g_per_cm3": 5.5, "volume_Å3_per_atom": 14.37, "magnetic_order": "antiferromagnetic", "kind_of_order_is_decided_in_this_method": true, "net_moment_μB_per_formula_unit": 0.0, "dimensions_of_bonding": 3, "is_polar": false, "nearest_neighbours_Å": {"Ti–Co": 2.51, "Mg–Co": 2.75}, "neighbours": {"Mg": "4 Co at 2.75 Å, 2 Mg at 2.86 Å and 8 Ti at 3.04 Å", "Ti": "6 Co (4 at 2.51 and 2 at 2.54 Å), 3 Ti (2 at 2.86 and 1 at 3.07 Å) and 4 Mg at 3.04 Å", "Co": "6 Ti (4 at 2.51 and 2 at 2.54 Å), 2 Mg at 2.75 Å and 3 Co (1 at 2.76 and 2 at 2.86 Å)"}, "lowest_mixture_of_other_formulas": [{"formula": "TiCo", "space_group": "Pm-3m", "share_of_atoms": 0.8, "formation_energy_eV_per_atom": -0.408, "structure_is_from": "the Materials Project"}, {"formula": "Mg", "share_of_atoms": 0.2}], "energy_above_that_mixture_meV_per_atom": 184}, "structure": {"cell": {"a": 7.088, "c": 2.86}, "sites": [["Mg", "2a", 0, 0, 0], ["Ti", "4h", 0.1531, 0.6531, 0.5], ["Co", "4g", 0.3622, 0.8622, 0]], "relaxed_in": "r²SCAN", "before_relaxation": {"source": "a calculated one from the Alexandria database", "space_group": "P4/mbm", "cell": {"a": 7.115, "c": 2.868}, "sites": [["Mg", "2a", 0, 0, 0], ["Ti", "4h", 0.1534, 0.6534, 0.5], ["Co", "4g", 0.3617, 0.8617, 0]]}}, "notes_on_the_results": {"notes": ["DFT often gives a metal weak moments that the real one lacks, so this one's may not be real."]}, "run_times": {"relaxation_and_ground_state": ["The learned potential PET-OMat, first guess at the structure, which DFT may not use (10 atoms): 14 s on 4 vCPUs (AMD EPYC).", "r²SCAN single point, 10 runs (10 atoms): from 8 s (288 k-points, light settings) to 53 s (288 k-points, spin-polarised, light settings) on 4 vCPUs (AMD EPYC), summing to 3.3 min.", "r²SCAN single point, 9 runs (20 atoms, spin-polarised): from 15 s (160 k-points, light settings) to 53 s (320 k-points) on 16 vCPUs (AMD EPYC), summing to 3.8 min.", "r²SCAN relaxation, 2 runs (10 atoms, 252 k-points): 15 s (5 steps) and 18 s (4 steps) on 4 vCPUs (AMD EPYC).", "r²SCAN relaxation, 2 runs (20 atoms, spin-polarised, 5 steps): 59 s (320 k-points) and 64 s (160 k-points) on 16 vCPUs (AMD EPYC).", "r²SCAN single point with band energies (20 atoms, 320 k-points, bands at 136 k-points, spin-polarised): 79 s on 16 vCPUs (AMD EPYC).", "Together these used 2.2 vCPU-hours."]}}